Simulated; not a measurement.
{"stack_from_the_bottom_up": "Rh(111) | about 7.5 H atoms per nm² | Rh(111)", "subject": "The electrical resistance and the adhesion of a join that holds foreign atoms, such as an etch, a precursor or the air leaves, as at the floor of a via in a chip's wiring.", "series": ["Conductors on both sides of about 7.5 H atoms per nm² (what changes is the conductor)", "H between two crystals of Rh(111) (what changes is its amount)", "About 7.5 foreign atoms per nm² between two crystals of Rh(111) (what changes is their element)"], "method": {"structure": "Plane-wave PAW r²SCAN in our DFT code, at 0 K, with a smooth cutoff centred on 510 eV and no spin–orbit coupling. The slab has 94 atoms and 56 Å², with vacuum beyond it and a dipole correction. Its crystals share one plane lattice, at which each bulk was relaxed along the normal. Each lead's outer planes keep that bulk's spacing, and the upper ones move as one block. The rest was relaxed with 16 k-points in the plane and 0.2 eV of Gaussian smearing, without spin.", "search": "The learned potentials PET-MAD-XS and PET-MAD proposed forms, in 900 relaxations and short anneals. Those varied each crystal's translation and twin, the foreign atoms' places, and the number of each lead's atoms at its face (by whole formula units), which come from or go to its bulk. 2 of 4 independent searches ended within 0.01 J/m² of PET-MAD's lowest. r²SCAN relaxed 12 forms, and the lowest that kept both leads' crystals whole is given. The faces, their orientation and the repeat were chosen, and the foreign atoms were kept at the join and from forming a gas's molecules, so their loss wasn't tried.", "resistance": "Landauer transmission at zero bias between two semi-infinite perfect crystals, from plane-wave PAW DFT in our DFT code, in r²SCAN, PBEsol and LAK (the meta-GGA of Lebeda, Aschebrock and Kümmel), all on one structure. The junction's potential comes from a slab of 184 atoms, with about 15 Å or more of each crystal, k-points that span 38 Å or more, a Gaussian smearing of 0.1 eV and no search for lower electronic states. In r²SCAN and PBEsol the program then solved that slab again with Fermi–Dirac occupations at 300 K, on k-points that it chose for an error of 2% in the resistance (256 inequivalent ones in r²SCAN, where the table of runs counts the first run's). Each crystal's potential comes from a bulk run of its own. The plane waves fade out smoothly around 510 eV in r²SCAN, 480 eV in PBEsol and 570 eV in LAK. The conductance per area, G, is averaged over the electrons' energies at 300 K, with the atoms at rest, and is summed over 479 inequivalent k-points in r²SCAN, which the program refined. With G₁ and G₂ the perfect crystals' ballistic conductances, the specific resistance is 1/G − (1/G₁ + 1/G₂)/2, a formula that takes the arriving electrons' directions to be randomised. 1 fΩ m² is 10⁻¹⁵ Ω m².", "adhesion": "The work of separation is the least that was found for a cut at the join, with the foreign atoms free to take any place on either face, so a fast crack may need more. The leads' atoms only relax after each such move, though that can rebuild a face. None comes from or goes to the bulk on parting, so the faces keep any vacancies of the join. The potentials relaxed 688 partings, and r²SCAN their best 6. Those came from two independent searches, whose works agreed within 0.01 J/m². They tried other places for the foreign atoms only in cuts that ran among them or within about a plane of the nearest, though then from any depth, and only relaxed the other cuts. Each half keeps the stack's plane lattice, and was shaken and relaxed by r²SCAN, with no other search for reconstructions. The energies are single points with 28 k-points and 0.15 eV of smearing, extrapolated to none, each with a search for lower electronic states, which tries other magnetic orders in r²SCAN only. PBEsol and RPBE use r²SCAN's structures, scaled evenly to their own mean volume of the two leads."}, "checks_and_errors": {"resistance": "This method missed its lab check. On sharp joins of 27 pairs of elemental metals, the main method differed from the resistances measured in cold, mostly sputtered multilayers by a factor of 1.8 on average, with 16 too high, and several off by over threefold. A magnet counted by a quarter of the sum of its two spins' resistances. Without the 4 pairs that mix most in those samples the mean factor was 1.6. Where two pairs' measurements differ by over 75%, it ordered them rightly 83% of the time. Through a layer of h-BN it was many orders of magnitude under the one measurement, whose transferred sheet may not have been in clean contact. We found no usable measurement for a conducting liner, a residue or a compound's join. As a second code, SIESTA with TBtrans repeated 88 of our smaller junctions in PBEsol, on the same structures and by the same formula. Of those, 53 had a liner or residue, and 81 were drawn at random. It gave no result on 2 more. It hadn't finished 2 more. Our DFT code's whole resistance differed from SIESTA's by a median 1.9%, and by at most 17%.", "adhesion": "Works of adhesion missed our lab check, on 12 similar pairs, nearly all with Cu. Clean cells at 0 K differed from the measurements, most of which were made hot, by 99% of their size on average (10 too high).", "our_tests_of_these_stacks": "In 12 stacks, longer leads with refined k-points moved the resistance by under 4%, but by 9% through graphene. In eight, denser k-points moved the work by under 1%. The structure is far less sure. Nearly tied forms have differed twofold in resistance. In ten such joins a repeat of 1.6 to 2 times the area, with nearly the same amount, changed the resistance by a median 11% and by up to 33%. It changed the work by a median 11% and by up to 43%, except that the weakest join's doubled. Those changes include any misses of the searches. In 12 drawn at random, a search of twice the effort from another seed ended over 0.01 J/m² lower twice and higher twice, by up to 0.09 J/m² (about 4% of a typical work). ", "limits": "A join with foreign atoms is in the lowest form that was found with the conductors' faces free to rearrange, and not as a process would leave it. Leads of one conductor are aligned or twinned, so their clean join has no ordinary grain boundary and little or no resistance, whereas two conductors' has its own. The repeat is too small for wide islands. Semilocal functionals can make an oxide or a halide conduct too well."}, "layers_in_r²SCAN": {"lower Rh": {"crystal": "fcc", "surface_cells": 9, "principal_strains_in_the_plane_percent": [0.0, 0.0], "strain_along_the_normal_percent": 0.0}, "H": {"atoms": {"H": 4}, "atoms_per_nm2": 7.1, "range_of_their_heights_A": 0.03}, "upper Rh": {"crystal": "fcc", "surface_cells": 9, "principal_strains_in_the_plane_percent": [0.0, 0.0], "strain_along_the_normal_percent": 0.0, "least_angle_between_its_closest_rows_and_those_of_the_crystal_below_deg": 0, "orientation": "the lower lead's"}, "the_conductor's_atoms_at_the_join_beyond_two_perfect_faces": 0}, "resistance": {"by_method": {"r²SCAN": {"specific_resistance_fOhm_m2": 0.0522, "conductance_per_fOhm_m2": 1.982, "perfect_crystal's_ballistic_conductance_per_fOhm_m2": 2.21, "percent_of_channels_reflected": 10.3, "program's_estimate_of_the_k_sum's_error_in_the_conductance_percent": 1.3}, "PBEsol": {"specific_resistance_fOhm_m2": 0.0502, "conductance_per_fOhm_m2": 1.982, "perfect_crystal's_ballistic_conductance_per_fOhm_m2": 2.2, "percent_of_channels_reflected": 9.96, "program's_estimate_of_the_k_sum's_error_in_the_conductance_percent": 1.2}, "LAK": {"specific_resistance_fOhm_m2": 0.0502, "conductance_per_fOhm_m2": 1.994, "perfect_crystal's_ballistic_conductance_per_fOhm_m2": 2.22, "percent_of_channels_reflected": 10.0, "change_in_the_resistance_on_every_other_k_point_percent": 4.5}}, "range_across_methods_as_percent_of_their_mean": 3.8, "what_it_adds_to_a_via_of_10_by_10_nm_in_r²SCAN_ohm": 0.522}, "adhesion": {"the weakest cut": {"work_of_separation_J_m2": {"r²SCAN": 3.52, "PBEsol": 3.98, "RPBE": 2.82}, "H_atoms_on_each_half": {"lower": 2, "upper": 2}, "outer_layers_of_each_relaxed_half_ending_at_its_face": {"lower": "9 Rh / 9 Rh / 2 H", "upper": "9 Rh / 9 Rh / 2 H"}, "work_functions_of_the_parted_faces_in_r²SCAN_eV": {"lower half": 5.19, "upper half": 5.2}}}, "other_low_forms": [{"r²SCAN_energy_over_the_given_form_J_m2": 0.005, "r²SCAN_specific_resistance_fOhm_m2": 0.0468}, {"r²SCAN_energy_over_the_given_form_J_m2": 0.006, "r²SCAN_specific_resistance_fOhm_m2": 0.0453}], "with_copper_for_comparison": {"Cu(111) | about 7.5 H atoms per nm² | Cu(111)": {"specific_resistance_fOhm_m2": {"r²SCAN": 0.146, "PBEsol": 0.135, "LAK": 0.157}, "work_of_separation_J_m2": {"r²SCAN": 2.2, "PBEsol": 2.46, "RPBE": 1.49}}}, "bonds_and_charges_in_r²SCAN": {"H": {"its_atoms": {"H": {"atoms": 4, "mean_bader_charge_e": -0.1, "mean_hirshfeld_moment_muB": 0.0}}, "their_neighbours": {"H-H": {"shortest_A": 2.68}, "H-Rh": {"shortest_A": 1.93, "within_2.08_A": {"for_each_atom": 6.0, "mean_A": 1.95}}}, "the_leads'_atoms_that_it_touches_beyond_that_range": {"Rh": {"atoms": 15, "mean_bader_charge_e": 0.02, "mean_hirshfeld_moment_muB": -0.05}}}, "the leads' deeper relaxed planes": {"lower Rh": {"Rh": {"atoms": 10, "mean_bader_charge_e": 0.01, "mean_hirshfeld_moment_muB": -0.07}}, "upper Rh": {"Rh": {"atoms": 18, "mean_bader_charge_e": 0.0, "mean_hirshfeld_moment_muB": 0.05}}}, "net_bader_charge_e_per_nm2": {"H": -0.7}}, "notes": ["From the bottom up, the repeat's layers of atoms around the H are 9 Rh / 9 Rh / 4 H / 9 Rh / 9 Rh, with 2.2, 1.1, 1.2 and 2.2 Å between their mean heights. The plane there that the fewest bonds between the leads' atoms cross has 96% as many as in the lower crystal, counting a bond as fading from 2.77 to 3.09 Å.", "r²SCAN found moments of up to 0.4 μB in the stack, 0.6 μB in the lower half and 0.4 μB in the upper half, counting the slab's far faces. The other methods' single points lost them, so those moments may be an artefact of r²SCAN."], "structure": {"about": "The relaxed slab. Its first 18 atoms and its next 18 are perfect crystal, which the lower and the upper lead continue.", "cell_A": [[8.0626, 0.0, 0.0], [-4.0313, 6.9825, 0.0], [0.0, 0.0, 33.0]], "atoms_A": [["Rh", 2.688, 3.103, 8.694], ["Rh", 1.344, 5.431, 8.694], ["Rh", 4.031, 0.776, 8.694], ["Rh", 5.375, 3.103, 8.694], ["Rh", 4.031, 5.431, 8.694], ["Rh", 6.719, 0.776, 8.694], ["Rh", 0.0, 3.103, 8.694], ["Rh", -1.344, 5.431, 8.694], ["Rh", 1.344, 0.776, 8.694], ["Rh", 1.344, 3.879, 6.5], ["Rh", 0.0, 6.207, 6.5], ["Rh", 2.688, 1.552, 6.5], ["Rh", 4.031, 3.879, 6.5], ["Rh", 2.688, 6.207, 6.5], ["Rh", 5.375, 1.552, 6.5], ["Rh", -1.344, 3.879, 6.5], ["Rh", -2.688, 6.207, 6.5], ["Rh", 0.0, 1.552, 6.5], ["Rh", 4.032, 2.33, 24.127], ["Rh", 2.688, 4.658, 24.127], ["Rh", 5.375, 0.003, 24.127], ["Rh", -1.344, 2.33, 24.127], ["Rh", -2.687, 4.658, 24.127], ["Rh", 0.0, 0.003, 24.127], ["Rh", 1.344, 2.33, 24.127], ["Rh", 0.0, 4.658, 24.127], ["Rh", 2.688, 0.003, 24.127], ["Rh", 5.375, 1.554, 26.321], ["Rh", 4.032, 3.882, 26.321], ["Rh", 2.688, 6.209, 26.321], ["Rh", 0.0, 1.554, 26.321], ["Rh", -1.344, 3.882, 26.321], ["Rh", -2.687, 6.209, 26.321], ["Rh", 2.688, 1.554, 26.321], ["Rh", 1.344, 3.882, 26.321], ["Rh", 0.0, 6.209, 26.321], ["Rh", 6.742, 0.762, 15.367], ["Rh", 5.344, 3.094, 15.383], ["Rh", 4.016, 5.438, 15.352], ["Rh", 1.353, 0.778, 15.334], ["Rh", 0.028, 3.085, 15.374], ["Rh", -1.353, 5.459, 15.383], ["Rh", 3.996, 0.794, 15.36], ["Rh", 2.688, 3.092, 15.334], ["Rh", 1.365, 5.414, 15.367], ["Rh", 5.354, 1.554, 13.057], ["Rh", 3.997, 3.868, 13.078], ["Rh", 2.713, 6.191, 13.065], ["Rh", 0.033, 1.531, 13.072], ["Rh", -1.341, 3.878, 13.046], ["Rh", -2.695, 6.24, 13.078], ["Rh", 2.68, 1.555, 13.103], ["Rh", 1.377, 3.861, 13.072], ["Rh", -0.013, 6.223, 13.057], ["Rh", 4.031, 2.327, 10.866], ["Rh", 2.687, 4.656, 10.863], ["Rh", 5.377, -0.002, 10.854], ["Rh", -1.343, 2.325, 10.854], ["Rh", -2.688, 4.655, 10.857], ["Rh", -0.001, -0.001, 10.862], ["Rh", 1.344, 2.327, 10.866], ["Rh", 0.002, 4.654, 10.854], ["Rh", 2.687, 0.001, 10.866], ["Rh", -0.002, 4.656, 17.567], ["Rh", 2.686, 0.003, 17.559], ["Rh", 1.346, 2.326, 17.554], ["Rh", 2.689, 4.652, 17.552], ["Rh", 5.373, 0.002, 17.563], ["Rh", 4.029, 2.328, 17.559], ["Rh", -2.688, 4.656, 17.569], ["Rh", 0.003, 0.0, 17.552], ["Rh", -1.345, 2.329, 17.567], ["Rh", 1.346, 3.88, 19.75], ["Rh", 0.0, 6.209, 19.752], ["Rh", 2.687, 1.554, 19.751], ["Rh", 4.03, 3.881, 19.751], ["Rh", 2.689, 6.208, 19.749], ["Rh", 5.375, 1.553, 19.752], ["Rh", -1.343, 3.88, 19.754], ["Rh", -2.688, 6.21, 19.751], ["Rh", 0.002, 1.552, 19.75], ["Rh", 2.688, 3.106, 21.957], ["Rh", 1.344, 5.433, 21.955], ["Rh", 4.032, 0.778, 21.957], ["Rh", 5.375, 3.106, 21.956], ["Rh", 4.031, 5.434, 21.956], ["Rh", 6.719, 0.778, 21.955], ["Rh", 0.0, 3.106, 21.956], ["Rh", -1.343, 5.433, 21.956], ["Rh", 1.344, 0.779, 21.957], ["H", -2.685, 4.65, 14.188], ["H", 5.372, 0.001, 14.217], ["H", -0.001, 4.657, 14.203], ["H", -1.348, 2.323, 14.2]]}, "run_times": ["r²SCAN relaxation of a bulk crystal, in our DFT code (1 atoms): 6 s on 8 vCPUs (AMD EPYC).", "r²SCAN relaxation of the bulk crystals on their common plane lattice, in our DFT code (1 atoms): 12 s on 16 vCPUs (AMD EPYC).", "search for the stack's forms with the learned potentials PET-MAD-XS and PET-MAD, 4 runs (94 atoms): 936 to 1,913 s each on 16 vCPUs (AMD EPYC).", "r²SCAN relaxation of the stack, in our DFT code, 12 runs (94 atoms): 19 to 29 s each on one H200.", "r²SCAN single point, in our DFT code, 5 runs (38 to 94 atoms): 38 to 98 s each on one H200.", "search for the weakest cut with the learned potentials PET-MAD-XS and PET-MAD, 2 runs (94 atoms): 186 to 203 s each on 16 vCPUs (AMD EPYC).", "r²SCAN relaxation of one of the parted halves, in our DFT code, 11 runs (38 to 56 atoms): 8 to 18 s each on one H200.", "r²SCAN relaxation of one of the parted halves, in our DFT code, 2 runs (38 atoms): 85 to 92 s each on 16 vCPUs (AMD EPYC).", "r²SCAN single point, in our DFT code (38 atoms): 987 s on 16 vCPUs (AMD EPYC).", "PBEsol relaxation of a bulk crystal, in our DFT code (1 atoms): 5 s on 8 vCPUs (AMD EPYC).", "PBEsol single point, in our DFT code, 3 runs (38 to 94 atoms): 17 to 27 s each on one H200.", "RPBE relaxation of a bulk crystal, in our DFT code (1 atoms): 5 s on 8 vCPUs (AMD EPYC).", "RPBE single point, in our DFT code, 3 runs (38 to 94 atoms): 20 to 22 s each on one H200.", "r²SCAN transmission in our DFT code, 6 runs (184 atoms): 95 to 2,858 s each on one H200.", "PBEsol transmission in our DFT code, 2 runs (184 atoms): 96 to 1,933 s each on one H200.", "LAK transmission in our DFT code (184 atoms): 117 s on one H200."]}